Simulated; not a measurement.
{"series": "Hf0.75Zr0.25O2 with 2 X on cation sites and 1 anion vacancy, in a cell of 32 formula units, stress-free", "what_changes": "the element X", "about": "These values are gathered from the members' own records, and the series may have further members that aren't given here. A pair of members is compared in the methods that have both. The methods disagree on it if two put it in opposite orders, each by more than any stated margin, and it's otherwise too close to tell if one is within that margin. Signs are counted likewise. A percentage is null where the mean size is within the margin. Agreement between methods doesn't show that they're right.", "quantities": [{"quantity": "the monoclinic (P2₁/c) phase's energy over the polar phase's, in meV per formula unit", "methods_and_checks": ["DFT, from structures that the learned potential PET-MAD proposed. Each semilocal functional has its own relaxations, and any other method is a single point on those of r²SCAN+rVV10. The nearest checks against measurements follow, for r²SCAN+rVV10. The tetragonal phase's energy over the monoclinic's at 0 K, against the heats of that change in hot HfO2 and ZrO2: 28% too high on 2 values (mark 30%); the change is 98% off. This missed our marks. Whether the dopants with which one lab found a high remanent polarisation (Y, La, Sr, Ba, Nd, Sm and Er) favour polar over monoclinic HfO2, at 6.25%, more than those with a low one (Al, Ga, In, Mg, Co and Ni): 42 of 42 pairs go the right way. This met our marks. The order within either group wasn't tested. Which way HfO2's phases move with more Y, Sr, Ba, Mg or Ce, against experiment: 5 of 6 go the right way. This met our marks. The wrong one is Mg's."], "members": [{"member": "Al", "r²SCAN+rVV10": -38.8, "r²SCAN": -55.4, "PBEsol": -54.7, "LDA": -42.7, "HSE06": -65.9}, {"member": "La", "r²SCAN+rVV10": -14.0, "r²SCAN": -28.9, "PBEsol": -30.0, "LDA": -18.3, "HSE06": -36.8}, {"member": "Gd", "r²SCAN+rVV10": -28.0, "r²SCAN": -46.5, "PBEsol": -46.1, "LDA": -32.6, "HSE06": -58.1}, {"member": "Ga", "r²SCAN+rVV10": -38.8, "r²SCAN": -55.5, "PBEsol": -54.5, "LDA": -42.3, "HSE06": -65.7}, {"member": "Sc", "r²SCAN+rVV10": -41.9, "r²SCAN": -58.3, "PBEsol": -58.0, "LDA": -46.1, "HSE06": -68.4}], "agreement": {"margin": 2.0, "all methods": {"on_each_member's_sign": {"agree": 5, "disagree": 0}, "on_each_pair's_order": {"agree": 9, "disagree": 0, "too_close_to_tell": 1}}, "r²SCAN against r²SCAN+rVV10": {"on_each_member's_sign": {"agree": 5, "disagree": 0}, "on_each_pair's_order": {"agree": 9, "disagree": 0, "too_close_to_tell": 1}, "mean_difference": -16.6, "mean_absolute_difference_as_percent_of_the_mean_size": 51.5, "mean_absolute_difference_in_changes_between_members_as_percent_of_their_mean_size": 11.3}, "PBEsol against r²SCAN+rVV10": {"on_each_member's_sign": {"agree": 5, "disagree": 0}, "on_each_pair's_order": {"agree": 9, "disagree": 0, "too_close_to_tell": 1}, "mean_difference": -16.4, "mean_absolute_difference_as_percent_of_the_mean_size": 50.7, "mean_absolute_difference_in_changes_between_members_as_percent_of_their_mean_size": 7.5}, "LDA against r²SCAN+rVV10": {"on_each_member's_sign": {"agree": 5, "disagree": 0}, "on_each_pair's_order": {"agree": 9, "disagree": 0, "too_close_to_tell": 1}, "mean_difference": -4.1, "mean_absolute_difference_as_percent_of_the_mean_size": 12.7, "mean_absolute_difference_in_changes_between_members_as_percent_of_their_mean_size": 3.9}, "HSE06 against r²SCAN+rVV10": {"on_each_member's_sign": {"agree": 5, "disagree": 0}, "on_each_pair's_order": {"agree": 9, "disagree": 0, "too_close_to_tell": 1}, "mean_difference": -26.7, "mean_absolute_difference_as_percent_of_the_mean_size": 82.6, "mean_absolute_difference_in_changes_between_members_as_percent_of_their_mean_size": 22.8}}}, {"quantity": "the tetragonal (P4₂/nmc) phase's energy over the polar phase's, in meV per formula unit", "methods_and_checks": ["DFT, from structures that the learned potential PET-MAD proposed. Each semilocal functional has its own relaxations, and any other method is a single point on those of r²SCAN+rVV10. The nearest checks against measurements follow, for r²SCAN+rVV10. The tetragonal phase's energy over the monoclinic's at 0 K, against the heats of that change in hot HfO2 and ZrO2: 28% too high on 2 values (mark 30%); the change is 98% off. This missed our marks. Whether the dopants with which one lab found a high remanent polarisation (Y, La, Sr, Ba, Nd, Sm and Er) favour polar over monoclinic HfO2, at 6.25%, more than those with a low one (Al, Ga, In, Mg, Co and Ni): 42 of 42 pairs go the right way. This met our marks. The order within either group wasn't tested. Which way HfO2's phases move with more Y, Sr, Ba, Mg or Ce, against experiment: 5 of 6 go the right way. This met our marks. The wrong one is Mg's."], "members": [{"member": "Al", "note": "Its own record lists a doubt. The cell that is listed as tetragonal is so only on average. It has distorted with the cell's own period, and only 69% of the Hf and Zr that could have eight bonds keep them. An undistorted tetragonal phase would lie higher.", "r²SCAN+rVV10": 23.3, "r²SCAN": 23.7, "PBEsol": 23.8, "LDA": 18.4, "HSE06": 21.0}, {"member": "La", "note": "Its own record lists a doubt. The cell that is listed as tetragonal is so only on average. It has distorted with the cell's own period, and only 46% of the Hf and Zr that could have eight bonds keep them. An undistorted tetragonal phase would lie higher.", "r²SCAN+rVV10": 29.6, "r²SCAN": 30.2, "PBEsol": 25.7, "LDA": 20.1, "HSE06": 26.5}, {"member": "Gd", "r²SCAN": 35.0, "PBEsol": 27.7, "LDA": 13.2, "HSE06": 30.6}, {"member": "Ga", "note": "Its own record lists a doubt. The cell that is listed as tetragonal is so only on average. It has distorted with the cell's own period, and only 69% of the Hf and Zr that could have eight bonds keep them. An undistorted tetragonal phase would lie higher.", "r²SCAN+rVV10": 22.4, "r²SCAN": 13.7, "PBEsol": 11.9, "LDA": 8.8, "HSE06": 20.5}, {"member": "Sc", "r²SCAN+rVV10": 45.4, "r²SCAN": 49.7, "PBEsol": 42.8, "LDA": 30.3, "HSE06": 46.3}]}, {"quantity": "the polar phase's gap, in eV", "methods_and_checks": ["DFT, from structures that the learned potential PET-MAD proposed. Each semilocal functional has its own relaxations, and any other method is a single point on those of r²SCAN+rVV10. The gap counts a defect's level. The nearest checks against measurements follow. The HSE06 gap, against a film of Hf0.5Zr0.5O2: 6% too high on 1 value (mark 10%). This met our marks."], "members": [{"member": "Al", "r²SCAN+rVV10": 4.13, "r²SCAN": 4.16, "PBEsol": 3.67, "LDA": 3.66, "HSE06": 5.25}, {"member": "La", "r²SCAN+rVV10": 4.0, "r²SCAN": 4.05, "PBEsol": 3.52, "LDA": 3.5, "HSE06": 5.07}, {"member": "Gd", "r²SCAN+rVV10": 3.83, "r²SCAN": 3.9, "PBEsol": 3.42, "LDA": 3.38, "HSE06": 4.93}, {"member": "Ga", "r²SCAN+rVV10": 4.07, "r²SCAN": 4.11, "PBEsol": 3.63, "LDA": 3.62, "HSE06": 5.2}, {"member": "Sc", "r²SCAN+rVV10": 3.92, "r²SCAN": 4.01, "PBEsol": 3.54, "LDA": 3.49, "HSE06": 5.09}], "agreement": {"margin": 0.03, "all methods": {"on_each_member's_sign": {"agree": 5, "disagree": 0}, "on_each_pair's_order": {"agree": 9, "disagree": 0, "too_close_to_tell": 1}}, "r²SCAN against r²SCAN+rVV10": {"on_each_member's_sign": {"agree": 5, "disagree": 0}, "on_each_pair's_order": {"agree": 10, "disagree": 0}, "mean_difference": 0.056, "mean_absolute_difference_as_percent_of_the_mean_size": 1.4, "mean_absolute_difference_in_changes_between_members_as_percent_of_their_mean_size": 20.0}, "PBEsol against r²SCAN+rVV10": {"on_each_member's_sign": {"agree": 5, "disagree": 0}, "on_each_pair's_order": {"agree": 9, "disagree": 0, "too_close_to_tell": 1}, "mean_difference": -0.434, "mean_absolute_difference_as_percent_of_the_mean_size": 10.9, "mean_absolute_difference_in_changes_between_members_as_percent_of_their_mean_size": 33.3}, "LDA against r²SCAN+rVV10": {"on_each_member's_sign": {"agree": 5, "disagree": 0}, "on_each_pair's_order": {"agree": 9, "disagree": 0, "too_close_to_tell": 1}, "mean_difference": -0.46, "mean_absolute_difference_as_percent_of_the_mean_size": 11.5, "mean_absolute_difference_in_changes_between_members_as_percent_of_their_mean_size": 21.3}, "HSE06 against r²SCAN+rVV10": {"on_each_member's_sign": {"agree": 5, "disagree": 0}, "on_each_pair's_order": {"agree": 9, "disagree": 0, "too_close_to_tell": 1}, "mean_difference": 1.12, "mean_absolute_difference_as_percent_of_the_mean_size": 28.0, "mean_absolute_difference_in_changes_between_members_as_percent_of_their_mean_size": 30.7}}}, {"quantity": "the barrier to uniform reversal by the tetragonal structure, in meV per formula unit", "methods_and_checks": ["DFT, from structures that the learned potential PET-MAD proposed. Each semilocal functional has its own relaxations, and any other method is a single point on those of r²SCAN+rVV10. A barrier is its top over the starting state, so it leaves out the larger climb from any lower structure on the way. Barriers have no measured values. The nearest checks against measurements follow, for r²SCAN+rVV10. The steepest slope of a uniform reversal's energy against its polarisation, on the route where it's least, against the coercive fields along c of (111) HfO2 films with Ce, Y or Zr: 7.7 times as large on 5 values (mark 50%). This missed our marks. Films switch by nuclei and moving walls."], "members": [{"member": "Al", "r²SCAN+rVV10": 54.7, "r²SCAN": 51.2, "PBEsol": 51.3, "LDA": 54.7, "HSE06": 49.7}, {"member": "La", "r²SCAN+rVV10": 57.8, "r²SCAN": 57.4, "PBEsol": 50.1, "LDA": 52.1, "HSE06": 51.5}, {"member": "Gd", "r²SCAN+rVV10": 59.6, "r²SCAN": 59.0, "PBEsol": 55.4, "LDA": 50.2, "HSE06": 56.1}, {"member": "Ga", "r²SCAN+rVV10": 51.6, "r²SCAN": 47.8, "PBEsol": 48.5, "LDA": 51.2, "HSE06": 46.6}, {"member": "Sc", "r²SCAN+rVV10": 56.3, "r²SCAN": 57.6, "PBEsol": 53.4, "LDA": 49.8, "HSE06": 53.9}], "agreement": {"margin": 2.0, "all methods": {"on_each_member's_sign": {"agree": 5, "disagree": 0}, "on_each_pair's_order": {"agree": 1, "disagree": 4, "too_close_to_tell": 5}}, "r²SCAN against r²SCAN+rVV10": {"on_each_member's_sign": {"agree": 5, "disagree": 0}, "on_each_pair's_order": {"agree": 6, "disagree": 0, "too_close_to_tell": 4}, "mean_difference": -1.4, "mean_absolute_difference_as_percent_of_the_mean_size": 3.4, "mean_absolute_difference_in_changes_between_members_as_percent_of_their_mean_size": 69.6}, "PBEsol against r²SCAN+rVV10": {"on_each_member's_sign": {"agree": 5, "disagree": 0}, "on_each_pair's_order": {"agree": 4, "disagree": 0, "too_close_to_tell": 6}, "mean_difference": -4.26, "mean_absolute_difference_as_percent_of_the_mean_size": 7.6, "mean_absolute_difference_in_changes_between_members_as_percent_of_their_mean_size": 56.0}, "LDA against r²SCAN+rVV10": {"on_each_member's_sign": {"agree": 5, "disagree": 0}, "on_each_pair's_order": {"agree": 1, "disagree": 2, "too_close_to_tell": 7}, "mean_difference": -4.4, "mean_absolute_difference_as_percent_of_the_mean_size": 7.9, "mean_absolute_difference_in_changes_between_members_as_percent_of_their_mean_size": 130.4}, "HSE06 against r²SCAN+rVV10": {"on_each_member's_sign": {"agree": 5, "disagree": 0}, "on_each_pair's_order": {"agree": 6, "disagree": 0, "too_close_to_tell": 4}, "mean_difference": -4.44, "mean_absolute_difference_as_percent_of_the_mean_size": 7.9, "mean_absolute_difference_in_changes_between_members_as_percent_of_their_mean_size": 48.7}}}, {"quantity": "the barrier to uniform reversal across the cation planes, in meV per formula unit", "methods_and_checks": ["DFT, from structures that the learned potential PET-MAD proposed. Each semilocal functional has its own relaxations, and any other method is a single point on those of r²SCAN+rVV10. A barrier is its top over the starting state, so it leaves out the larger climb from any lower structure on the way. Barriers have no measured values. The nearest checks against measurements follow, for r²SCAN+rVV10. The steepest slope of a uniform reversal's energy against its polarisation, on the route where it's least, against the coercive fields along c of (111) HfO2 films with Ce, Y or Zr: 7.7 times as large on 5 values (mark 50%). This missed our marks. Films switch by nuclei and moving walls."], "members": [{"member": "Al", "r²SCAN+rVV10": 147.5, "r²SCAN": 161.4, "PBEsol": 146.7, "LDA": 141.4, "HSE06": 177.2}, {"member": "La", "r²SCAN+rVV10": 144.7, "r²SCAN": 155.5, "PBEsol": 145.5, "LDA": 143.1, "HSE06": 172.3}, {"member": "Gd", "r²SCAN+rVV10": 151.1, "r²SCAN": 162.6, "PBEsol": 152.5, "LDA": 150.1, "HSE06": 179.9}, {"member": "Ga", "r²SCAN+rVV10": 145.8, "r²SCAN": 159.5, "PBEsol": 146.5, "LDA": 141.7, "HSE06": 176.4}, {"member": "Sc", "r²SCAN+rVV10": 158.4, "r²SCAN": 169.4, "PBEsol": 158.6, "LDA": 156.2, "HSE06": 186.4}], "agreement": {"margin": 2.0, "all methods": {"on_each_member's_sign": {"agree": 5, "disagree": 0}, "on_each_pair's_order": {"agree": 6, "disagree": 0, "too_close_to_tell": 4}}, "r²SCAN against r²SCAN+rVV10": {"on_each_member's_sign": {"agree": 5, "disagree": 0}, "on_each_pair's_order": {"agree": 7, "disagree": 0, "too_close_to_tell": 3}, "mean_difference": 12.2, "mean_absolute_difference_as_percent_of_the_mean_size": 8.1, "mean_absolute_difference_in_changes_between_members_as_percent_of_their_mean_size": 27.2}, "PBEsol against r²SCAN+rVV10": {"on_each_member's_sign": {"agree": 5, "disagree": 0}, "on_each_pair's_order": {"agree": 7, "disagree": 0, "too_close_to_tell": 3}, "mean_difference": 0.46, "mean_absolute_difference_as_percent_of_the_mean_size": 0.5, "mean_absolute_difference_in_changes_between_members_as_percent_of_their_mean_size": 15.3}, "LDA against r²SCAN+rVV10": {"on_each_member's_sign": {"agree": 5, "disagree": 0}, "on_each_pair's_order": {"agree": 7, "disagree": 0, "too_close_to_tell": 3}, "mean_difference": -3.0, "mean_absolute_difference_as_percent_of_the_mean_size": 2.0, "mean_absolute_difference_in_changes_between_members_as_percent_of_their_mean_size": 38.8}, "HSE06 against r²SCAN+rVV10": {"on_each_member's_sign": {"agree": 5, "disagree": 0}, "on_each_pair's_order": {"agree": 8, "disagree": 0, "too_close_to_tell": 2}, "mean_difference": 28.9, "mean_absolute_difference_as_percent_of_the_mean_size": 19.4, "mean_absolute_difference_in_changes_between_members_as_percent_of_their_mean_size": 23.5}}}, {"quantity": "the barrier on the lowest free path found, in meV per formula unit", "methods_and_checks": ["DFT, from structures that the learned potential PET-MAD proposed. Each semilocal functional has its own relaxations, and any other method is a single point on those of r²SCAN+rVV10. A barrier is its top over the starting state, so it leaves out the larger climb from any lower structure on the way. On a free path the rows of atoms needn't reverse in step, so its barrier depends on the cell's size. The main method is r²SCAN+rVV10. The other methods have only the saddle that is highest in the main one. Barriers have no measured values. The nearest checks against measurements follow, for r²SCAN+rVV10. The steepest slope of a uniform reversal's energy against its polarisation, on the route where it's least, against the coercive fields along c of (111) HfO2 films with Ce, Y or Zr: 7.7 times as large on 5 values (mark 50%). This missed our marks. Films switch by nuclei and moving walls."], "members": [{"member": "Al", "r²SCAN+rVV10": 31.0, "r²SCAN": 29.6, "PBEsol": 31.3, "LDA": 31.8, "HSE06": 29.0}, {"member": "La", "r²SCAN+rVV10": 41.2, "r²SCAN": 46.7, "PBEsol": 42.8, "LDA": 40.8, "HSE06": 54.2}, {"member": "Gd", "r²SCAN+rVV10": 47.0, "r²SCAN": 52.3, "PBEsol": 47.8, "LDA": 46.4, "HSE06": 59.4}, {"member": "Ga", "note": "Its own record lists a doubt. The free path's top lies at 1.75 eV a cell in PET-MAD and 0.98 in r²SCAN+rVV10, where an atom has moved 0.53 Å from the path. So the search is a poor guide here, and it wasn't tested that this saddle still joins the two states.", "r²SCAN": 30.3, "PBEsol": 29.3, "LDA": 25.3, "HSE06": 28.6}, {"member": "Sc", "r²SCAN+rVV10": 50.3, "r²SCAN": 54.6, "PBEsol": 49.4, "LDA": 48.4}]}, {"quantity": "the polarisation that reverses by the tetragonal structure, in μC/cm²", "methods_and_checks": ["DFT, from structures that the learned potential PET-MAD proposed. Each semilocal functional has its own relaxations, and any other method is a single point on those of r²SCAN+rVV10. The nearest checks against measurements follow, for r²SCAN+rVV10. The polarisation by the tetragonal route, against spontaneous ones inferred from Y-doped HfO2 films: 12% off on 3 values (mark 20%). This met our marks. That polarisation, against √3 times the remanent one of (111) HfO2 films with Ce, Y or Zr: 2.1 times as large on 5 values (mark 20%); the changes are 46% off; 2 of 2 go the right way. This missed our marks. A remanent value counts only the part of a film that is polar and switches."], "members": [{"member": "Al", "r²SCAN+rVV10": 43.9, "r²SCAN": 41.4, "PBEsol": 45.0, "LDA": 47.9}, {"member": "La", "r²SCAN+rVV10": 47.5, "r²SCAN": 45.9, "PBEsol": 47.9, "LDA": 49.7}, {"member": "Gd", "r²SCAN+rVV10": 49.0, "r²SCAN": 47.3, "PBEsol": 49.4, "LDA": 51.4}, {"member": "Ga", "r²SCAN+rVV10": 45.6, "r²SCAN": 43.1, "PBEsol": 46.3, "LDA": 48.8}, {"member": "Sc", "r²SCAN+rVV10": 50.3, "r²SCAN": 48.7, "PBEsol": 50.9, "LDA": 52.9}], "agreement": {"margin": 0.3, "all methods": {"on_each_member's_sign": {"agree": 5, "disagree": 0}, "on_each_pair's_order": {"agree": 10, "disagree": 0}}, "r²SCAN against r²SCAN+rVV10": {"on_each_member's_sign": {"agree": 5, "disagree": 0}, "on_each_pair's_order": {"agree": 10, "disagree": 0}, "mean_difference": -1.98, "mean_absolute_difference_as_percent_of_the_mean_size": 4.2, "mean_absolute_difference_in_changes_between_members_as_percent_of_their_mean_size": 16.7}, "PBEsol against r²SCAN+rVV10": {"on_each_member's_sign": {"agree": 5, "disagree": 0}, "on_each_pair's_order": {"agree": 10, "disagree": 0}, "mean_difference": 0.64, "mean_absolute_difference_as_percent_of_the_mean_size": 1.4, "mean_absolute_difference_in_changes_between_members_as_percent_of_their_mean_size": 10.5}, "LDA against r²SCAN+rVV10": {"on_each_member's_sign": {"agree": 5, "disagree": 0}, "on_each_pair's_order": {"agree": 10, "disagree": 0}, "mean_difference": 2.88, "mean_absolute_difference_as_percent_of_the_mean_size": 6.1, "mean_absolute_difference_in_changes_between_members_as_percent_of_their_mean_size": 27.2}}}, {"quantity": "the polarisation that reverses across the cation planes, in μC/cm²", "methods_and_checks": ["DFT, from structures that the learned potential PET-MAD proposed. Each semilocal functional has its own relaxations, and any other method is a single point on those of r²SCAN+rVV10. The nearest checks against measurements follow, for r²SCAN+rVV10. The polarisation by the tetragonal route, against spontaneous ones inferred from Y-doped HfO2 films: 12% off on 3 values (mark 20%). This met our marks. That polarisation, against √3 times the remanent one of (111) HfO2 films with Ce, Y or Zr: 2.1 times as large on 5 values (mark 20%); the changes are 46% off; 2 of 2 go the right way. This missed our marks. A remanent value counts only the part of a film that is polar and switches."], "members": [{"member": "Al", "r²SCAN+rVV10": 72.4, "r²SCAN": 74.0, "PBEsol": 71.4, "LDA": 70.9}, {"member": "La", "r²SCAN+rVV10": 65.9, "r²SCAN": 67.1, "PBEsol": 66.0, "LDA": 65.7}, {"member": "Gd", "r²SCAN+rVV10": 66.4, "r²SCAN": 67.7, "PBEsol": 66.5, "LDA": 66.4}, {"member": "Ga", "r²SCAN+rVV10": 71.0, "r²SCAN": 72.4, "PBEsol": 70.4, "LDA": 70.1}, {"member": "Sc", "r²SCAN+rVV10": 67.3, "r²SCAN": 68.2, "PBEsol": 66.9, "LDA": 66.8}], "agreement": {"margin": 0.3, "all methods": {"on_each_member's_sign": {"agree": 5, "disagree": 0}, "on_each_pair's_order": {"agree": 10, "disagree": 0}}, "r²SCAN against r²SCAN+rVV10": {"on_each_member's_sign": {"agree": 5, "disagree": 0}, "on_each_pair's_order": {"agree": 10, "disagree": 0}, "mean_difference": 1.28, "mean_absolute_difference_as_percent_of_the_mean_size": 1.9, "mean_absolute_difference_in_changes_between_members_as_percent_of_their_mean_size": 9.1}, "PBEsol against r²SCAN+rVV10": {"on_each_member's_sign": {"agree": 5, "disagree": 0}, "on_each_pair's_order": {"agree": 10, "disagree": 0}, "mean_difference": -0.36, "mean_absolute_difference_as_percent_of_the_mean_size": 0.6, "mean_absolute_difference_in_changes_between_members_as_percent_of_their_mean_size": 16.5}, "LDA against r²SCAN+rVV10": {"on_each_member's_sign": {"agree": 5, "disagree": 0}, "on_each_pair's_order": {"agree": 10, "disagree": 0}, "mean_difference": -0.62, "mean_absolute_difference_as_percent_of_the_mean_size": 0.9, "mean_absolute_difference_in_changes_between_members_as_percent_of_their_mean_size": 21.0}}}]}